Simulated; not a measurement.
{"formula": "C10H10LiNO3", "space_group": "C2", "property": "orbital make-up of the electronic states", "method": {"name": "r²SCAN+rVV10, with Löwdin's projections of the states", "program": "our DFT code", "known_error": "In our tests on 61 crystals, our DFT code and VASP agreed within 0.05 eV on a centre and 1 point on a share nine times in ten, but another choice of orbitals often changes a share by 10 to 60% of itself, and typically moves a centre by 0.1 eV, or by 0.3 for an early metal's d and 0.7 for a metal's p."}, "notes": ["Our DFT code projects the states on free atoms' orbitals, made orthogonal by Löwdin's method, and our own script averages over energy, so counts and shares are approximate.", "A shell's centre is the mean energy of the middle 80% of its filled states, over all its element's atoms, and its marks are the means around their 10% and 90% points. Its count includes its share of the bonds, so a formally empty shell has one too.", "Energies are from the valence-band top, and states are counted down to −12 eV. A shell may have gaps between its marks, so its centre is a mean and needn't be a level. Weight in a distant band can pull a mark far out, and the centre too.", "The shares of the highest filled and the lowest empty state are means over any states that are degenerate with them. Those within 0.3 eV can differ, since a flatter band nearby can outweigh that state.", "The rest of the states lies in shells that aren't named, such as most elements' outer s, or in no orbital, as between the atoms. Most metals' empty p shells aren't projected on, so their neighbours' counts and shares take in part of that weight.", "The remaining notes are on the crystal's structure and ground state.", "The gap in r²SCAN+rVV10 is typically 20 to 30% too narrow, by our tests."], "caution": "Some of these results are doubtful; see the notes after them.", "structure": {"cell": {"a": 14.362, "b": 5.045, "c": 13.557, "beta": 112.73}, "sites": [["Li", "4c", 0.1913, 0.0058, 0.01], ["C", "4c", 0.0045, 0.2224, 0.7492], ["C", "4c", 0.0043, 0.3752, 0.1583], ["C", "4c", 0.0959, 0.5121, 0.9105], ["C", "4c", 0.127, 0.7083, 0.626], ["C", "4c", 0.1297, 0.524, 0.549], ["C", "4c", 0.154, 0.6041, 0.2873], ["C", "4c", 0.1943, 0.6949, 0.7305], ["C", "4c", 0.2018, 0.3278, 0.5792], ["C", "4c", 0.2271, 0.8093, 0.3145], ["C", "4c", 0.2297, 0.9953, 0.2347], ["O", "4c", 0.0952, 0.7571, 0.9217], ["O", "4c", 0.166, 0.9824, 0.138], ["O", "4c", 0.1716, 0.3619, 0.9506], ["N", "4c", 0.0844, 0.5733, 0.1921], ["H", "4c", 0.0219, 0.2341, 0.1064], ["H", "4c", 0.0239, 0.3532, 0.6958], ["H", "4c", 0.0637, 0.0756, 0.7824], ["H", "4c", 0.0652, 0.1162, 0.2963], ["H", "4c", 0.0709, 0.8655, 0.6022], ["H", "4c", 0.075, 0.5366, 0.4675], ["H", "4c", 0.0871, 0.7145, 0.1378], ["H", "4c", 0.1556, 0.4659, 0.3493], ["H", "4c", 0.1926, 0.8372, 0.7898], ["H", "4c", 0.2055, 0.1828, 0.5214]], "relaxed_in": "r²SCAN+rVV10", "starting_structure": "a measured one from the Crystallography Open Database"}, "values": {"filled_shells": {"C 2p": {"electrons_per_atom": 2.7, "centre_eV": -5.37, "lower_mark_eV": -9.5, "upper_mark_eV": -1.6}, "O 2p": {"electrons_per_atom": 4.8, "centre_eV": -3.35, "lower_mark_eV": -7.0, "upper_mark_eV": -0.9}, "N 2p": {"electrons_per_atom": 3.4, "centre_eV": -6.29, "lower_mark_eV": -10.2, "upper_mark_eV": -1.7}, "H 1s": {"electrons_per_atom": 0.7, "centre_eV": -6.0, "lower_mark_eV": -10.2, "upper_mark_eV": -3.6}}, "shares_within_0.3_eV_of_the_valence_band_top_percent": {"C 2p": 62, "O 2p": 28, "N 2p": 7, "H 1s": 1, "the rest": 2}, "shares_within_0.3_eV_of_the_conduction_band_bottom_percent": {"C 2p": 70, "N 2p": 19, "O 2p": 5, "H 1s": 1, "the rest": 4}, "shares_of_the_highest_filled_state_percent": {"C 2p": 65, "O 2p": 30, "N 2p": 3, "the rest": 1}, "shares_of_the_lowest_empty_state_percent": {"C 2p": 69, "N 2p": 21, "O 2p": 5, "H 1s": 2, "the rest": 4}}, "ground_state": {"method": "r²SCAN+rVV10", "program": "our DFT code", "energy_above_hull_meV_per_atom": 158, "magnetic_order": "none"}, "notes_on_the_results": {"notes": ["What a shell has below the lowest energy that is counted, as in the 2s bands of N, O and F, is left out, so its count can be short. That limit may run through a band here, so the marks and centres of N 2p and H 1s may depend on it.", "The remaining notes are on the crystal's structure and ground state.", "Its volume ends 5% smaller than in the measured structure from which it began. The calculation leaves out thermal and zero-point expansion."]}, "run_times": {"this_property": ["Our DFT code, r²SCAN+rVV10 single point with density of states (50 atoms, 6×6×6 k-mesh, 12×12×12 k-mesh for the density of states): 7.5 min on 16 vCPUs (AMD EPYC)."]}}